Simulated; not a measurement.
{"formula": "K3DyY2S6", "space_group": "C2/m", "property": "band gap", "method": {"name": "HSE06, without phonons or spin–orbit coupling", "program": "our DFT code", "known_error": "In our tests on six semiconductors with 4f electrons in the core, HSE06's gap was narrower than the measured one, mostly an edge of absorption, by 0.35 eV on average and by up to 0.6."}, "notes": ["HSE06's band edges were sought on its k-mesh, at points where the ground state's bands lie at or near their edges, and where its own levels pointed to a narrower gap. So a place that symmetry doesn't fix is usually taken from those bands, and is only rough.", "Real 4f levels can lie within the gap, and absorb light below it.", "Coordinates of k are in the reciprocal axes of the conventional cell.", "The remaining notes are on the crystal's structure and ground state.", "Dy is calculated as trivalent, with its 4f electrons held in the core, so their moment and levels are left out. Its PAW file is pslibrary's, regenerated with an added f projector that was set by agreement with VASP."], "structure": {"cell": {"a": 6.966, "b": 12.067, "c": 7.629, "beta": 107.73}, "sites": [["K", "2a", 0, 0, 0], ["K", "4g", 0, 0.3333, 0], ["Dy", "2d", 0, 0.5, 0.5], ["Y", "4h", 0, 0.1667, 0.5], ["S", "4i", 0.2353, 0, 0.7043], ["S", "8j", 0.2346, 0.3336, 0.7043]], "relaxed_in": "r²SCAN+rVV10", "starting_structure": "a calculated one from the Alexandria database"}, "values": {"band_gap_eV": 3.26, "gap_type": "indirect", "valence_top_at": "Γ", "conduction_bottom_at": "zone-boundary point k = (0, 1, 0)", "least_direct_gap_eV": 3.68, "least_direct_gap_at": "near k = (0, 0.89, 0)"}, "ground_state": {"method": "r²SCAN+rVV10", "program": "our DFT code", "energy_above_hull_meV_per_atom": 0, "band_gap_eV": 2.66, "magnetic_order_without_4f_moments": "none"}, "run_times": {"this_property": ["Our DFT code, HSE06 single point with band energies (12 atoms, 36 k-points, bands at 4 k-points): 2.4 min on 16 vCPUs (Intel Xeon)."]}}